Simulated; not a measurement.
{"formula": "MnCoZn2", "space_group": "I4/mmm", "property": "magnetic ground state among collinear orders", "method": {"name": "r²SCAN", "program": "dft", "known_error": "On metals of V to Ni other than oxides and halides in our tests, it told rightly whether a magnet has a net moment or is an antiferromagnet in 82 of 96, made strong magnets' net moments 14% too large on average, and gave moments to 13 of 22 that have no magnetic order. Its competing phases and elements may have used any of our builds. Put on one zero, their energies agreed within 0.13 meV per atom in nine of ten, but about one magnetic run in fifty ended in another state."}, "notes": ["The moments are spins alone, and a site's is that within a sphere whose radius is about 0.4 of its atom's shortest bond.", "Moments that are too large can reverse the polarisation's sign, as they do in iron.", "In our tests r²SCAN made most magnetic metals' net moments too large, a few by over half. A weak moment can be several times too large, and even a large one may not be real."], "caution": "Some of these results are doubtful; see the notes after them.", "values": {"magnetic_order": "ferromagnetic", "kind_of_order_is_decided_in_this_method": true, "net_moment_μB_per_formula_unit": 5.01, "magnetisation_T": 1.14, "site_moments_μB": {"Mn": 3.6, "Co": 1.59, "Zn": -0.06}, "spin_polarisation_at_fermi_level_percent": -10, "list_of_orders": [{"order": "parallel spins", "energy_meV_per_magnetic_atom": 0}, {"order": "spins opposed in none of the Co–Mn pairs at 2.58 Å, none of the Mn–Mn pairs at 3.65 Å and half of the Co–Mn pairs at 3.83 Å", "energy_meV_per_magnetic_atom": 47}, {"order": "spins opposed in none of the Co–Mn pairs at 2.58 Å, none of the Mn–Mn pairs at 3.65 Å and all of the Co–Mn pairs at 3.83 Å", "energy_meV_per_magnetic_atom": 88}, {"order": "spins opposed in all of the Co–Mn pairs at 2.58 Å, none of the Mn–Mn pairs at 3.65 Å and none of the Co–Mn pairs at 3.83 Å (1.2 μB on Co)", "energy_meV_per_magnetic_atom": 271}]}, "structure": {"cell": {"a": 3.651, "c": 7.661}, "sites": [["Mn", "2a", 0, 0, 0], ["Co", "2b", 0, 0, 0.5], ["Zn", "4d", 0, 0.5, 0.25]], "relaxed_in": "r²SCAN", "starting_structure": "a calculated one from the Alexandria database"}, "ground_state": {"method": "r²SCAN", "program": "dft", "energy_above_hull_meV_per_atom": 0}, "notes_on_the_results": {"notes": ["By their coarse meshes of k-points, the list's energies can be several meV off.", "The polarisation is averaged over about 0.1 eV, and is negative since it favours the minority spin.", "In a separate calculation of its elastic constants at 0 K, a strain lowered the structure's energy, so it came out mechanically unstable. These values are for it undistorted.", "This is the lowest state found from ten collinear starts. The list's distances and energies, per Mn or Co atom, are from rougher runs with fewer k-points, on the structure relaxed from parallel spins. With the two compared states relaxed and with the full k-points, the best other state of short period (spins opposed in none of the Co–Mn pairs at 2.58 Å, none of Mn–Mn at 3.65 Å and all of Co–Mn at 3.83 Å) lies 88 meV per Mn or Co atom higher. An order that turns over less often, as with two layers up and two down, or unevenly, as with one spin in four, lies closer to parallel spins, at +47 meV per Mn or Co atom in the rougher runs, but isn't counted as the best other state. The list leaves out further states, from +177 up."]}}